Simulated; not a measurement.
{"formula": "C6H4F2O", "space_group": "P2_12_12_1", "property": "refractive index and optical absorption", "method": {"name": "r²SCAN+rVV10 by independent particles, moved to HSE06's gap, without excitons, local fields, phonons or spin–orbit coupling", "program": "dft", "known_error": "In our tests on three crystals of molecules or rare-gas atoms the refractive index was 6 to 9% too high, partly because their relaxed cells are denser than the measured ones."}, "notes": ["The onsets rest on HSE06's gap, which is too narrow in such crystals, and leave out excitons, which lower a real edge and so take back much of that error, or reverse it. In our two tests, that gap lay 0.3 and 0.4 eV above the measured edge of absorption.", "Coordinates of k are in the reciprocal axes of the conventional cell.", "The remaining notes are on the crystal's structure and ground state.", "In a crystal of molecules, the gap in r²SCAN+rVV10 was typically 35 to 45% narrower than by G₀W₀ in our tests."], "structure": {"cell": {"a": 4.851, "b": 5.544, "c": 18.692}, "sites": [["C", "4a", 0.0962, 0.1443, 0.0698], ["C", "4a", 0.1046, 0.3311, 0.1188], ["C", "4a", 0.076, 0.8541, 0.3244], ["C", "4a", 0.1047, 0.4673, 0.4205], ["C", "4a", 0.2085, 0.5208, 0.8641], ["C", "4a", 0.2282, 0.3264, 0.8181], ["H", "4a", 0.0402, 0.766, 0.0045], ["H", "4a", 0.0676, 1.0043, 0.2875], ["H", "4a", 0.0545, 0.6589, 0.8561], ["H", "4a", 0.2407, 0.1383, 0.0257], ["O", "4a", 0.1279, 0.2775, 0.4663], ["F", "4a", 0.0474, 0.3126, 0.7638], ["F", "4a", 0.1991, 0.4991, 0.6104]], "relaxed_in": "r²SCAN+rVV10", "starting_structure": "a measured one from the Crystallography Open Database"}, "values": {"refractive_index_at_long_wavelengths": 1.72, "electronic_permittivity": 2.95, "refractive_index_at_589_nm": 1.76, "refractive_index_at_589_nm_by_polarisation": {"along a": 1.73, "along b": 1.78, "along c": 1.76}, "birefringence_at_long_wavelengths": 0.049, "birefringence_at_589_nm": 0.056, "abbe_number": 25, "onset_of_direct_absorption_at_1_per_μm_eV": 5.42, "onset_above_band_gap_eV": 0.08, "onset_of_direct_absorption_at_10_per_μm_eV": 5.44, "direct_absorption_at_589_nm_per_μm": 0, "efficiency_of_an_ideal_solar_cell_0.5_μm_thick_by_direct_absorption_percent": 0.0}, "ground_state": {"method": "r²SCAN+rVV10", "program": "dft", "energy_above_hull_meV_per_atom": 293, "magnetic_order": "none"}, "notes_on_the_results": {"notes": ["Every transition is moved up by 0.84 eV, which makes the least direct gap 5.42 eV, as in HSE06. The band gap in HSE06 is 5.34 eV, and without phonons nothing is absorbed between the two.", "The transition across r²SCAN+rVV10's least direct gap, at the zone-boundary point k = (0, 0.5, 0), is weak: its Kane energy 2|p|²/m is 0.62 eV, as a mean over polarisations (1.7 along a, 0.02 along b and 0.10 along c). Several states lie at each end, and the Kane energy is summed over those at one end. The first transition at that point whose mean Kane energy is 1 eV or more lies 0.18 eV higher. But absorption is strong just above that gap, so the transition across the least direct gap doesn't describe the edge.", "Up to 12 eV, the mean ε₂, smoothed by 0.1 eV, has peaks of 7.3 at 6.1 eV, 1.0 at 8.2 eV and 0.88 at 10.1 eV.", "The remaining notes are on the crystal's structure and ground state.", "Its volume ends 9% smaller and its cell's c ends 7% shorter than in the measured structure from which it began. The calculation leaves out thermal and zero-point expansion."]}, "run_times": {"this_property": ["HSE06 single point with band energies (52 atoms, 12 k-points, bands at 9 k-points): 60 s on 16 vCPUs (Intel Xeon).", "r²SCAN+rVV10 single point with independent-particle optics (52 atoms, 40 k-points, 20-point k-mesh for the optics, 220 bands, k·p interpolation between the k-points): 38 s on 16 vCPUs (Intel Xeon).", "r²SCAN+rVV10 single point with independent-particle optics (52 atoms, 40 k-points, 1 k-point for the optics, 84 empty bands): 26 s on 16 vCPUs (Intel Xeon).", "Together these used 33 vCPU-minutes."]}}